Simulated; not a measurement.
{"formula": "Sc(TeO3)F", "space_group": "Pnna", "property": "point defect", "of": {"defect": "interstitial O"}, "method": {"name": "r²SCAN supercell at one k-point, searched from several starting structures in PBEsol, relaxed in VASP, given its energies by single points in our DFT code, corrected for its size, and set against HSE06's band edges", "program": "VASP 6.6.1 for the supercells' structures, with our DFT code for their energies, our DFT code for the band edges and the permittivity, and pydefect 0.10.1 for the correction", "known_error": "This sort of defect wasn't checked systematically, but donors' levels deeper than 0.1 eV were 0.4 eV from measured ones on average, and anion vacancies' 0.6 eV; formation energies were 0.5 eV off for Schottky and Frenkel pairs, nearly all in halides, and a like calculation of neutral oxygen vacancies was 0.8 eV off. All those tests but the oxygen vacancies' had VASP's energies for the supercells, and not our DFT code's. The cells weren't relaxed again in our DFT code, which would usually change the energies only slightly."}, "notes": ["The remaining notes are on the crystal's structure and ground state.", "The gap in r²SCAN is typically 20 to 30% too narrow, by our tests."], "caution": "Some of these results are doubtful; see the notes after them.", "structure": {"cell": {"a": 5.796, "b": 22.125, "c": 5.538}, "sites": [["Sc", "4c", 0.25, 0, 0.1776], ["Sc", "4d", 0.072, 0.25, 0.25], ["Te", "8e", 0.2067, 0.6076, 0.8046], ["O", "8e", 0.0455, 0.1606, 0.3508], ["O", "8e", 0.0561, 0.5505, 0.5948], ["O", "8e", 0.1367, 0.5608, 0.0749], ["F", "8e", 0.1849, 0.7315, 0.5019]], "relaxed_in": "r²SCAN", "starting_structure": "a measured one from the Crystallography Open Database"}, "values": {"host_band_gap_eV": 4.59, "stable_charges": [0, -2], "further_charges_may_be_stable": true, "transition_levels": [{"charges": "0/-2", "above_valence_band_eV": 2.11, "below_conduction_band_eV": 2.48}], "formation_energy_with_fermi_level_at_valence_band_top_eV": {"0": 1.74, "-1": 4.16, "-2": 5.96}, "formation_energy_with_fermi_level_in_mid_gap_eV": 1.37, "growth_for_these_energies": {"favours_the_defect": "most", "chemical_potentials_from_elements_at_0_K_eV": {"O": -1.1}, "in_equilibrium_with": ["O₂ gas at 1000 K and 1 bar"]}, "opposite_growth": {"chemical_potentials_from_elements_at_0_K_eV": {"O": -1.67}, "in_equilibrium_with": ["elemental Te", "solid ScOF from the Materials Project"], "adds_to_formation_energy_eV": 0.57}}, "ground_state": {"method": "r²SCAN", "program": "our DFT code", "energy_above_hull_meV_per_atom": 0, "magnetic_order": "none"}, "notes_on_the_results": {"notes": ["Charges from 0 to −2 were calculated, in a supercell of 192 atoms whose images lie 11.6 Å apart. There, at one mean-value k-point, away from Γ, VASP relaxed twelve defect structures with PBEsol, and then, with r²SCAN, the best at each charge that the defect held. A relaxation stops, often at its first step in the second functional, once it is predicted to gain under 4 meV more in the first or 8 meV in the second, and that gain is counted. One that runs out of steps may have up to 50 meV left. The size correction (after Kumagai and Oba) uses a static permittivity taken as 11.1 to 14.3 by axis. In our DFT code's perturbation theory with r²SCAN a polar vibration is too near zero in frequency to fix the permittivity, and that vibration is taken as real and very soft.", "Aligned by the mean electrostatic potential, HSE06's valence-band top lies 0.50 eV below r²SCAN's, and its conduction-band bottom 0.38 eV above r²SCAN's, whose gap is 3.72 eV with the supercell's settings. These values leave out spin–orbit coupling, which narrows the ground state's gap by 0.02 eV. Unless it is said below, a deep level stays put while those edges move, so its depth changes by that edge's shift.", "The formation energies and levels are from single points in our DFT code with r²SCAN, at the same k-point, on the structures that VASP relaxed: the perfect cell's and the defect's at charges of 0, −1 and −2, and also as the trapped hole distorts it. The elements' energies are our DFT code's too, as the chemical potentials are. The structures, the spins, the orbitals that decide which states count and the relaxation that follows a capture are VASP's. So are r²SCAN's own gap and band edges above.", "The level (0/−2) takes more than one electron at once (negative U), and there the charge −1 lies 0.31 eV higher.", "At a charge of −2, it has 2 Sc at 2.05 Å, 1 Te at 2.07 Å, 1 F at 2.37 Å and 2 O at 2.38 to 2.41 Å, and one F atom has moved 0.9 Å away from it. At a charge of 0, it has 1 Te at 1.80 Å.", "From its element at 0 K, whatever else that would form, it costs 1.10 eV less.", "At a charge of −1 the defect can capture a hole from the valence-band top, which frees 2.42 eV. Its luminescence isn't settled, since the run at a charge of 0 with the atoms held didn't finish. This capture is at the level (0/−1), 2.42 eV above the valence-band top and 2.17 eV below the conduction-band bottom. That isn't among the levels above, since the state at a charge of −1 misses being stable by 0.31 eV where it comes nearest. In that state, with one unpaired electron and 72% of the atoms' spin on two O and one Te, it has 1 Te at 1.99 Å, 2 Sc at 2.22 to 2.35 Å and 1 F at 2.36 Å, and one F atom has moved 1.3 Å away from it.", "No run was made at a positive charge, since the search stops where PBEsol shows no level of the defect's own for more holes, so such a state isn't ruled out.", "F₂ and O₂ are taken as no richer than at 1000 K and 1 bar, and all else is at 0 K. With the Fermi level less than 1.61 eV below the conduction-band bottom its energy is below zero, so it would form until it had pushed the Fermi level back.", "Each charge's spin was chosen at a k-point that splits degenerate levels, and in PBEsol unless another came close there, so a higher one may be the true one. Only its likeliest places were calculated, so a lower one may have been missed. Only the nearest neighbours are listed, so longer bonds may be left out. HSE06 often makes so wide a gap too narrow, by a few tenths of an eV or, in the widest, by over 2 eV, so levels may lie further from one edge or both than is given, and one just inside the true gap may be missed. The edges' error also passes into the formation energies of charged states, and of those with a shallow or localised carrier."]}, "run_times": {"this_property": ["Our DFT code, r²SCAN single point (48 atoms, 18 k-points): 24 s on 4 vCPUs (Intel Xeon).", "Our DFT code, HSE06 single point with band energies (48 atoms, 12 k-points, bands at 1 k-point): 3.4 min on 32 vCPUs (Intel Xeon).", "Our DFT code, r²SCAN single point with band energies (48 atoms, 30 k-points, bands at 4 k-points): 24 s on 16 vCPUs (Intel Xeon).", "Our DFT code, r²SCAN DFPT Γ-point phonons, permittivity and Born charges with their ground state (48 atoms, 18 k-points, further k-points of its own for the field's response): 3.6 min on 16 vCPUs (AMD EPYC).", "pydefect, finite-size charge corrections, 18 runs: 3 to 15 s each on 4 vCPUs, summing to 98 s.", "Our DFT code, r²SCAN single point, 4 runs (1 k-point): from 5.0 min (192 atoms) to 7.6 min (193 atoms) on 4 vCPUs (Intel Xeon), summing to 27 min.", "Our DFT code, r²SCAN single point (193 atoms, 1 k-point, spin-polarised, charged cell): 1.7 min on 16 vCPUs (Intel Xeon).", "Our DFT code, r²SCAN single point with band energies (48 atoms, 30 k-points, bands at 14 k-points): 74 s on 4 vCPUs (Intel Xeon).", "Its runs, timed or not, include those on the perfect crystal, and any on an element, but not those behind its hull of competing phases."]}}